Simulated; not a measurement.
{"formula": "Ba6PdCu", "space_group": "P-31c", "property": "relaxed structure and formation energy", "method": {"name": "r²SCAN", "program": "dft", "known_error": "On alloys and other crystals with few anions or none in our tests, it missed measured formation enthalpies by 0.05 eV per atom and volumes by 1.5% on average. Its competing phases and elements may have used any of our builds. Put on one zero, their energies agreed within 0.13 meV per atom in nine of ten, but about one magnetic run in fifty ended in another state."}, "notes": ["A learned potential took the relaxation's first steps, and DFT finished it. No distortion of lower symmetry was looked for, except any that an order of spins or orbitals brings, so the crystal may be unstable against one.", "The hull is built from a list of measured and predicted phases of these elements, in the same method. Most of those were relaxed by a learned potential and then loosely by DFT, which in a few left the potential's cell as it was.", "In our tests the cohesive energies of 22 transition metals missed by 0.4 eV per atom on average, and a compound carries its elements' errors in proportion.", "The states at the Fermi level are averaged over about 0.1 eV.", "The formation energy is relative to bcc Ba, fcc Pd (ferromagnetic in r²SCAN, unlike the real metal; the moments lower that metal by about 10 meV per Pd atom) and fcc Cu.", "Our list of phases has no other structure of this formula, so none was compared.", "r²SCAN can give a metal moments that are too large, or that the real one lacks, and can choose the wrong order."], "caution": "Some of these results are doubtful; see the notes after them.", "values": {"formation_energy_eV_per_atom": -0.158, "energy_above_hull_meV_per_atom": 30, "cohesive_energy_eV_per_atom": 2.68, "band_gap_eV": 0.0, "states_at_fermi_level_per_eV_per_atom": 0.71, "unenhanced_sommerfeld_coefficient_mJ_per_K2_per_mol_of_atoms": 1.68, "density_g_per_cm3": 3.98, "volume_Å3_per_atom": 51.79, "magnetic_order": "ferromagnetic", "kind_of_order_is_decided_in_this_method": false, "net_moment_μB_per_formula_unit": 0.4, "dimensions_of_bonding": 3, "is_polar": false, "nearest_neighbours_Å": {"Ba–Pd": 3.19, "Ba–Cu": 3.27}, "neighbours": {"Ba": "1 Pd at 3.19 Å and 1 Cu at 3.27 Å (Pd–Ba–Cu 134°)", "Pd": "6 Ba at 3.19 Å [octahedron]", "Cu": "6 Ba at 3.27 Å [octahedron]"}, "energy_above_that_mixture_meV_per_atom": 30}, "structure": {"cell": {"a": 7.938, "c": 15.184}, "sites": [["Ba", "12i", 0.0058, 0.3288, 0.123], ["Pd", "2b", 0, 0, 0], ["Cu", "2c", "1/3", "2/3", 0.25]], "relaxed_in": "r²SCAN", "before_relaxation": {"source": "a calculated one from the Alexandria database", "space_group": "P-31c", "cell": {"a": 7.93, "c": 15.194}, "sites": [["Ba", "12i", 0.004, 0.3293, 0.1233], ["Pd", "2b", 0, 0, 0], ["Cu", "2c", "1/3", "2/3", 0.25]]}}, "notes_on_the_results": {"notes": ["The relaxed crystal is itself among the listed phases, one from Alexandria.", "The magnetic order is undecided, since no order with opposed spins was tried."]}, "run_times": {"relaxation_and_ground_state": ["The learned potential PET-MAD, first guess at the structure, which DFT may not use (16 atoms): 10 s on 4 vCPUs (Intel Xeon).", "r²SCAN single point, 2 runs (16 atoms): 20 s (48 k-points, light settings) and 69 s (18 k-points, spin-polarised) on 4 vCPUs (AMD EPYC).", "r²SCAN single point, 2 runs (16 atoms, 48 k-points, spin-polarised, light settings): 19 to 28 s each on 16 vCPUs (AMD EPYC).", "r²SCAN relaxation, 4 runs (16 atoms): from 21 s (75 k-points, 4 steps) to 77 s (150 k-points, spin-polarised, 2 steps) on 16 vCPUs (AMD EPYC), summing to 3.5 min.", "r²SCAN single point with band energies (16 atoms, 150 k-points, bands at 54 k-points, spin-polarised): 2.3 min on 16 vCPUs (AMD EPYC).", "Together these used 1.8 vCPU-hours."]}}